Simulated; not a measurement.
{"formula": "Bi2SnS4", "space_group": "C2/m", "property": "effective masses", "method": {"name": "r²SCAN+rVV10 without spin–orbit coupling or phonons, as the bare bands' conductivity masses, averaged over each edge's carriers at 300 K", "program": "The DFT code and BoltzTraP2 26.3.1", "known_error": "In our tests on two lead chalcogenides, of whose gaps spin–orbit coupling takes much, masses without it were about four times the measured ones or more."}, "notes": ["A carrier's mass is the harmonic mean over directions.", "The distance to the next band is the least at one k-point, among the states within 0.1 eV of the edge.", "Coordinates of k are in the reciprocal axes of the conventional cell.", "The remaining notes are on the crystal's structure and ground state.", "The ground state's two gaps alone don't show whether spin–orbit coupling has inverted the bands.", "Without spin–orbit coupling, the gap in r²SCAN+rVV10 of a compound of Pb, Bi or Po can be far wider than the real one, as it is in PbTe and Bi₂Te₃.", "With spin–orbit coupling a gap in r²SCAN+rVV10 is usually too narrow, unless the bands are inverted, so it needn't be nearer the real one than the gap without."], "caution": "Some of these results are doubtful; see the notes after them.", "values": {"electron_mass_mₑ": 0.29, "electron_masses_by_direction_mₑ": {"along b": 0.18, "at 5° from c": 0.23, "at 5° from the normal to the bc plane": 2.3}, "electron_density_of_states_mass_mₑ": 0.55, "effective_density_of_conduction_states_at_300_K_per_cm3": 1e+19, "conduction_bottom_at": "Γ", "distance_to_the_next_conduction_band_eV": 0.97, "hole_mass_mₑ": 0.36, "hole_masses_by_direction_mₑ": {"at 26° from the normal to the ab plane": 0.16, "along b": 0.63, "at 7° from [10−1]": 2.0}, "hole_density_of_states_mass_mₑ": 1.0, "effective_density_of_valence_states_at_300_K_per_cm3": 2.6e+19, "valence_top_at": "near k = (0.87, 0.29, 0.05)", "distance_to_the_next_valence_band_eV": 1.02}, "structure": {"cell": {"a": 15.126, "b": 4.022, "c": 6.908, "beta": 115.02}, "sites": [["Bi", "4i", 0.2709, 0, 0.2772], ["Sn", "2a", 0, 0, 0], ["S", "4i", 0.127, 0, 0.4519], ["S", "4i", 0.3654, 0, 0.0074]], "relaxed_in": "r²SCAN+rVV10", "starting_structure": "a calculated one from the Alexandria database"}, "ground_state": {"method": "r²SCAN+rVV10", "program": "dft", "energy_above_hull_meV_per_atom": 88, "magnetic_order": "none"}, "notes_on_the_results": {"notes": ["Spin–orbit coupling, which is left out, takes much of HSE06's gap, so the real masses may be far from these, and even several times lighter.", "Spin–orbit coupling may invert these bands, which would make these masses false.", "The remaining notes are on the crystal's structure and ground state.", "Another structure of this formula, one built by analogy with a form of PbBi₂S₄, in space group Pnma, lies 66 meV per atom below the crystal."]}, "run_times": {"this_property": ["r²SCAN+rVV10 single point with band energies, 5 runs (7 atoms, 135 k-points): from 5 s (bands at 85 k-points) to 11 s (bands at 320 k-points) on 16 vCPUs (AMD EPYC), summing to 42 s.", "r²SCAN+rVV10 single point with band energies (7 atoms, 135 k-points, bands at 2 k-points): 7 s on 4 vCPUs (AMD EPYC).", "BoltzTraP2, band interpolation and Boltzmann transport (7 atoms, 2 bands, 590 irreducible k-points): 6 s on 4 vCPUs (Intel Xeon).", "Together these used 12 vCPU-minutes."]}}